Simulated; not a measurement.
{"formula": "PbMoO4", "space_group": "I4_1/a", "property": "the optical frequencies, with the atoms that move in each", "method": {"name": "lattice dynamics at Γ, starting from the crystal as relaxed in vdW-DF2", "program": "VASP 6.6.1", "run_in": "vdW-DF2", "as_run": ["VASP calculated the vibrations at Γ from displacements in vdW-DF2, for the relaxed crystal."], "in_general": "The harmonic frequencies at the zone centre of the primitive cell are calculated in the ground state's own method and magnetic order, for a metal or an insulator. They leave out the longitudinal shift, anharmonicity and the rest of the zone, so they can't show that a crystal is stable. Against 15 or more crystals' measurements, r²SCAN's and HSE06's highest frequency was typically 2 or 3% off, more if soft. Our DFT code gives the force constants, or VASP the forces on displaced atoms, from which our own scripts take them. The scripts impose the crystal's symmetry and the acoustic sum rule, and find the modes."}, "notes": ["VASP calculated the vibrations at Γ from displacements in vdW-DF2, for the relaxed crystal."], "values": {"lowest_optical_vibration_at_Γ_in_cm⁻¹": 58, "highest_vibration_at_Γ_without_the_longitudinal_shift_in_cm⁻¹": 821}, "structure": {"origin_choice": 2, "cell": {"a": 5.589, "c": 12.519}, "sites": [["Pb", "4a", 0, 0.25, 0.125], ["Mo", "4b", 0, 0.25, 0.625], ["O", "16f", 0.1343, 0.0154, 0.7047]], "relaxed_in": "vdW-DF2", "starting_structure": "a measured one from the Crystallography Open Database"}, "notes_on_the_results": {"notes": ["Optical vibrations at Γ in cm⁻¹, each with the element that has the largest share of its kinetic energy: 58 (×2, 96% Pb), 63 (43% Pb), 68 (100% Pb), 81 (×2, 40% Pb), 87 (71% Mo), 105 (×2, 49% Mo), 107 (×2, 96% O), 162 (100% O), 181 (×2, 83% O), 205 (100% O), 251 (84% O), 287 (×2, 81% O), 299 (100% O), 299 (99% O), 335 (96% O), 339 (×2, 91% O), 350 (96% O), 361 (100% O), 710 (×2, 77% O), 716 (81% O), 717 (×2, 77% O), 736 (75% O), 818 (100% O), 821 (100% O). In a polar crystal these are the transverse frequencies.", "Each element's frequency in cm⁻¹, if one of its atoms moved in every primitive cell, all in step, with the other atoms held, as a root mean square over sites and directions: Pb 63, Mo 367 and O 448. The root mean square of all the frequencies at Γ, with the three acoustic ones as zero, is 396 cm⁻¹."]}, "run_times": {"this_calculation": ["VASP, vdW-DF2 forces in one displaced cell for Γ phonons, 10 runs (12 atoms, 75 k-points): 2.2 to 3.3 min each on 16 vCPUs, summing to 27 min."]}}